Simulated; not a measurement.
{"formula": "Ho5Bi3", "space_group": "Pnma", "property": "orbital make-up of the electronic states", "method": {"name": "r²SCAN+rVV10, with Löwdin's projections of the states", "program": "our DFT code", "known_error": "In our tests on 61 crystals, our DFT code and VASP agreed within 0.05 eV on a centre and 1 point on a share nine times in ten, but another choice of orbitals often changes a share by 10 to 60% of itself, and typically moves a centre by 0.1 eV, or by 0.3 for an early metal's d and 0.7 for a metal's p."}, "notes": ["Our DFT code projects the states on free atoms' orbitals, made orthogonal by Löwdin's method, and our own script averages over energy, so counts and shares are approximate.", "A shell's centre is the mean energy of the middle 80% of its filled states, over all its element's atoms, and its marks are the means around their 10% and 90% points. Its count includes its share of the bonds, so a formally empty shell has one too.", "Energies are from the Fermi level, and states are counted down to −17 eV. A shell may have gaps between its marks, so its centre is a mean and needn't be a level. Weight in a distant band can pull a mark far out, and the centre too.", "Densities of states are of both spins, and are converged to about 5%, except beside narrow peaks and in dips. Those at the Fermi level are averaged over about 0.1 eV, so beside a steep edge they take in its tail.", "The rest of the states lies in shells that aren't named, such as most elements' outer s, or in no orbital, as between the atoms. Most metals' empty p shells aren't projected on, so their neighbours' counts and shares take in part of that weight.", "The d shell of Ho is wide enough to take in part of the neighbours' states, so its weight in the filled states and at the Fermi level can be too high.", "These states are calculated without spin–orbit coupling, which would split Bi 6p.", "The remaining notes are on the crystal's structure and ground state.", "Ho is calculated as trivalent, with its 4f electrons held in the core, so their moment and levels are left out. Its PAW file is pslibrary's, regenerated with an added f projector that was set by agreement with VASP.", "The ground state's values with spin–orbit coupling are our DFT code's without it, plus the changes that VASP finds in r²SCAN, since our DFT code can't add it with our PAW files that hold 4f electrons in the core."], "structure": {"cell": {"a": 8.13, "b": 9.365, "c": 11.88}, "sites": [["Ho", "4c", 0.0243, 0.25, 0.0116], ["Ho", "4c", 0.1853, 0.25, 0.2813], ["Ho", "4c", 0.3543, 0.25, 0.7851], ["Ho", "8d", 0.1938, 0.0637, 0.5593], ["Bi", "4c", 0.4078, 0.25, 0.0422], ["Bi", "8d", 0.0661, 0.0043, 0.8259]], "relaxed_in": "r²SCAN+rVV10", "starting_structure": "a calculated one from the Materials Project"}, "values": {"filled_shells": {"Ho 5d": {"electrons_per_atom": 2.2, "centre_eV": -1.92, "lower_mark_eV": null, "upper_mark_eV": -0.2}, "Bi 6s": {"electrons_per_atom": 1.6, "centre_eV": -11.52, "lower_mark_eV": -11.9, "upper_mark_eV": -10.5}, "Bi 6p": {"electrons_per_atom": 3.7, "centre_eV": -3.14, "lower_mark_eV": -4.6, "upper_mark_eV": -1.9}}, "states_at_the_fermi_level_per_eV_per_atom": 0.65, "mean_states_per_eV_per_atom_in_ranges_from_the_fermi_level": {"−1.5 to 0 eV": 0.5, "−0.3 to 0 eV": 0.73, "0 to 0.3 eV": 0.69, "0 to 1.5 eV": 0.69}, "shares_at_the_fermi_level_percent": {"Ho 5d": 86, "Bi 6p": 5, "the rest": 8}, "states_at_the_fermi_level_per_eV_per_atom_of_its_element": {"Ho 5d": 0.9, "Bi 6s": 0.007, "Bi 6p": 0.095}}, "ground_state": {"method": "r²SCAN+rVV10", "program": "our DFT code", "energy_above_hull_meV_per_atom": 0, "magnetic_order_without_4f_moments": "none"}, "notes_on_the_results": {"notes": ["Part of Ho 5d lies far down, among the s bands, which pull its lower mark down to −6.6 eV, so that isn't given as a value.", "Within 1.5 eV of the Fermi level the density of states, per eV and atom and averaged over about 0.1 eV, is highest (0.88) at −0.70 eV. Within 1.5 eV of the Fermi level it is lowest (0.004) at −1.35 eV."]}, "run_times": {"this_property": ["Our DFT code, r²SCAN+rVV10 single point with density of states (32 atoms, 60 k-points, 336-point k-mesh for the density of states): 4.7 min on 16 vCPUs (AMD EPYC)."]}}